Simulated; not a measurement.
{"formula": "Ho2Mo2C3", "space_group": "C2/m", "property": "plasma frequency and Fermi velocity", "method": {"name": "r²SCAN", "program": "Our DFT code and BoltzTraP2 26.3.1", "known_error": "In our tests on 28 metals, its plasma frequencies missed the measured ones by 13% in the median and were mostly too high, most of all in the magnets Fe and FeSn, at 1.7 and 2.6 times the measured."}, "notes": ["BoltzTraP2 interpolated the bands from 574 irreducible k-points. The sums over the Fermi surface are at 300 K, without spin–orbit coupling. The plasma frequency is Drude's, unscreened. All electrons are taken to have one mean free path λ, which isn't calculated. Correlations that make electrons heavier are left out.", "The remaining notes are on the crystal's structure and ground state.", "Ho is calculated as trivalent, with its 4f electrons held in the core, so their moment and levels are left out. Its PAW file is pslibrary's, regenerated with an added f projector that was set by agreement with VASP."], "caution": "The crystal's structure or ground state is in some doubt; see the notes after the results.", "structure": {"cell": {"a": 11.666, "b": 3.326, "c": 5.689, "beta": 112.28}, "sites": [["Ho", "4i", 0.3898, 0, 0.1751], ["Mo", "4i", 0.157, 0, 0.326], ["C", "2a", 0, 0, 0], ["C", "4i", 0.2485, 0, 0.7338]], "relaxed_in": "r²SCAN", "starting_structure": "a measured one from the Crystallography Open Database"}, "values": {"plasma_frequency_eV": 2.93, "rms_fermi_velocity_1e5_m_per_s": 4.87, "resistivity_times_mean_free_path_1e-16_ohm_m2": 29.8, "lowest_plasma_frequency_eV": 2.32, "highest_plasma_frequency_eV": 3.38, "resistivity_times_mean_free_path_along_best_axis_1e-16_ohm_m2": 23.2, "resistivity_times_mean_free_path_along_worst_axis_1e-16_ohm_m2": 44.5}, "ground_state": {"method": "r²SCAN", "program": "our DFT code", "energy_above_hull_meV_per_atom": 0, "magnetic_order_without_4f_moments": "none"}, "notes_on_the_results": {"notes": ["The plasma frequency is 3.38 eV at 23° from [101], 3.01 along b and 2.32 at 17° from [10−1], with a root mean square of 2.93. On their own k-mesh, these sums have 0.20 states per eV and atom at the Fermi level.", "The resistivity times λ is 23.2 × 10⁻¹⁶ Ω m² at 23° from [101], 28.4 along b and 44.5 at 18° from [10−1], with a harmonic mean of 29.8.", "The remaining notes are on the crystal's structure and ground state.", "Learned potentials relaxed some other structures of this formula and put them higher, and DFT didn't calculate them, so one may still be lower."]}, "run_times": {"this_property": ["Our DFT code, r²SCAN single point with band energies, 3 runs (7 atoms, 432 k-points): from 8 s (bands at 320 k-points) to 9 s (bands at 574 k-points) on 16 vCPUs (AMD EPYC), summing to 26 s.", "BoltzTraP2, band interpolation and Boltzmann transport, 2 runs (7 atoms, 4 bands): 5 s (214 irreducible k-points) and 6 s (574 irreducible k-points) on 4 vCPUs (AMD EPYC).", "Together these used 7.7 vCPU-minutes."]}}